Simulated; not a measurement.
{"formula": "Sr2Ni5Cu5", "space_group": "Pmmm", "property": "orbital make-up of the electronic states", "method": {"name": "r²SCAN, with Löwdin's projections of the states", "program": "our DFT code", "known_error": "In our tests on 61 crystals, our DFT code and VASP agreed within 0.05 eV on a centre and 1 point on a share nine times in ten, but another choice of orbitals often changes a share by 10 to 60% of itself, and typically moves a centre by 0.1 eV, or by 0.3 for an early metal's d and 0.7 for a metal's p."}, "notes": ["Our DFT code projects the states on free atoms' orbitals, made orthogonal by Löwdin's method, and our own script averages over energy, so counts and shares are approximate.", "A shell's centre is the mean energy of the middle 80% of its filled states, over all its element's atoms, and its marks are the means around their 10% and 90% points. Its count includes its share of the bonds, so a formally empty shell has one too.", "Energies are from the Fermi level, and states are counted down to −12 eV. A shell may have gaps between its marks, so its centre is a mean and needn't be a level. Weight in a distant band can pull a mark far out, and the centre too.", "Densities of states are of both spins, and are converged to about 5%, except beside narrow peaks and in dips. Those at the Fermi level are averaged over about 0.1 eV, so beside a steep edge they take in its tail.", "The rest of the states lies in shells that aren't named, such as most elements' outer s, or in no orbital, as between the atoms. Most metals' empty p shells aren't projected on, so their neighbours' counts and shares take in part of that weight.", "The empty d shell of Sr is projected on for the shares, and not for the counts.", "The d shell of Sr is wide enough to take in part of the neighbours' states, so its weight at the Fermi level can be too high."], "caution": "The crystal's structure or ground state is in some doubt; see the notes after the results.", "values": {"filled_shells": {"Ni 3d": {"electrons_per_atom": 9.0, "centre_eV": -1.32, "lower_mark_eV": -3.1, "upper_mark_eV": -0.4}, "Cu 3d": {"electrons_per_atom": 9.8, "centre_eV": -2.94, "lower_mark_eV": -3.8, "upper_mark_eV": -1.6}}, "states_at_the_fermi_level_per_eV_per_atom": 0.6, "mean_states_per_eV_per_atom_in_ranges_from_the_fermi_level": {"−1.5 to 0 eV": 1.96, "−0.3 to 0 eV": 1.01, "0 to 0.3 eV": 0.48, "0 to 1.5 eV": 0.39}, "shares_at_the_fermi_level_percent": {"Ni 3d": 64, "Cu 3d": 9, "Sr 4d": 6, "the rest": 21}, "states_at_the_fermi_level_per_eV_per_atom_of_its_element": {"Sr 4d": 0.22, "Ni 3d": 0.93, "Cu 3d": 0.13}}, "structure": {"cell": {"a": 3.932, "b": 5.149, "c": 8.722}, "sites": [["Sr", "1a", 0, 0, 0], ["Sr", "1g", 0, 0.5, 0.5], ["Ni", "1d", 0.5, 0, 0.5], ["Ni", "2q", 0, 0, 0.3442], ["Ni", "2r", 0, 0.5, 0.1637], ["Cu", "1f", 0.5, 0.5, 0], ["Cu", "4v", 0.5, 0.2491, 0.2523]], "relaxed_in": "r²SCAN", "starting_structure": "a calculated one from the Alexandria database"}, "ground_state": {"method": "r²SCAN", "program": "our DFT code", "energy_above_hull_meV_per_atom": 43, "magnetic_order": "ferromagnetic", "kind_of_order_is_decided_in_this_method": false}, "notes_on_the_results": {"notes": ["Within 1.5 eV of the Fermi level the density of states, per eV and atom and averaged over about 0.1 eV, is highest (2.83) at −0.70 eV. Within 1.5 eV of the Fermi level it is lowest (0.28) at +0.65 eV.", "The remaining notes are on the crystal's structure and ground state.", "Another structure of this formula, one from Alexandria in space group Pmmm too but with its atoms arranged differently, lies 30 meV per atom below the crystal.", "The magnetic order is undecided, since the lowest states are too close to rank with confidence. DFT often gives a metal weak moments that the real one lacks, so this one's may not be real."]}, "run_times": {"this_property": ["Our DFT code, r²SCAN single point with density of states, 2 runs (12 atoms, 252 k-points, 1,768-point k-mesh for the density of states, spin-polarised): 1.7 to 3.2 min each on 16 vCPUs.", "Of these, the runs added for the analysis of the shells (methods run: r²SCAN) used 27 vCPU-minutes.", "Of these, the runs added for the analysis of the Fermi level (methods run: r²SCAN) used 51 vCPU-minutes.", "A calculation may also rest on runs that weren't added for it."]}}